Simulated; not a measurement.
{"formula": "VMnPd3", "space_group": "C2/c", "property": "plasma frequency and Fermi velocity", "method": {"name": "r²SCAN", "program": "The DFT code and BoltzTraP2 26.3.1", "known_error": "In our tests on 28 metals, its plasma frequencies missed the measured ones by 13% in the median and were mostly too high, most of all in the magnets Fe and FeSn, at 1.7 and 2.6 times the measured."}, "notes": ["BoltzTraP2 interpolated the bands from 8695 irreducible k-points. The sums over the Fermi surface are at 300 K, without spin–orbit coupling, averaged over magnetic domains. The plasma frequency is Drude's, unscreened. All electrons are taken to have one mean free path λ, which isn't calculated. Correlations that make electrons heavier are left out.", "These are the figures of the magnetic order that is given, and can change much with that order.", "The remaining notes are on the crystal's structure and ground state.", "r²SCAN can give a metal moments that are too large, or that the real one lacks, and can choose the wrong order."], "structure": {"cell": {"a": 4.69, "b": 13.962, "c": 4.687, "beta": 107.35}, "sites": [["V", "4e", 0, 0.1471, 0.25], ["Mn", "4e", 0, 0.3519, 0.25], ["Pd", "4e", 0, 0.5535, 0.25], ["Pd", "4e", 0, 0.7501, 0.25], ["Pd", "4e", 0, 0.9472, 0.25]], "relaxed_in": "r²SCAN", "starting_structure": "a calculated one from the Alexandria database"}, "values": {"plasma_frequency_eV": 2.36, "rms_fermi_velocity_1e5_m_per_s": 2.38, "resistivity_times_mean_free_path_1e-16_ohm_m2": 23.7, "lowest_plasma_frequency_eV": 2.09, "highest_plasma_frequency_eV": 2.75, "resistivity_times_mean_free_path_along_best_axis_1e-16_ohm_m2": 19.8, "resistivity_times_mean_free_path_along_worst_axis_1e-16_ohm_m2": 27.9}, "ground_state": {"method": "r²SCAN", "program": "dft", "energy_above_hull_meV_per_atom": 47, "magnetic_order": "antiferromagnetic"}, "notes_on_the_results": {"notes": ["The plasma frequency is 2.75 eV along [101], 2.19 along [10−1] and 2.09 along b, with a root mean square of 2.36. On their own k-mesh, these sums have 0.55 states per eV and atom at the Fermi level.", "The resistivity times λ is 19.8 × 10⁻¹⁶ Ω m² at 9° from [101], 25.0 at 9° from [10−1] and 27.9 along b, with a harmonic mean of 23.7."]}, "run_times": {"this_property": ["r²SCAN single point with band energies, 58 runs (20 atoms, 324 k-points, spin-polarised): from 86 s (bands at 160 k-points) to 3.0 min (bands at 271 k-points) on 16 vCPUs, summing to 2.0 h.", "BoltzTraP2, band interpolation and Boltzmann transport, 4 runs (20 atoms, 22 bands): from 4 s (141 irreducible k-points) to 39 s (2,882 irreducible k-points) on 4 vCPUs (Intel Xeon), summing to 55 s.", "BoltzTraP2, band interpolation and Boltzmann transport (20 atoms, 22 bands, 8,695 irreducible k-points): 3.0 min on 32 vCPUs (Intel Xeon).", "Together these used 34 vCPU-hours."]}}